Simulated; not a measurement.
{"material": "amorphous La₀.₆Hf₀.₄O₁.₇ on GaN", "family": "amorphous insulators on GaN and silicon carbide", "design": {"channel": "GaN", "host": "La", "guest": "Hf", "share": 0.4, "nitrogen": 0}, "what": "one periodic stack of amorphous La₀.₆Hf₀.₄O₁.₇ and GaN(0001), with two interfaces", "formula": "Ga120Hf15La22H18N120O72", "method": "Quenched from the melt with the learned potential PET-MAD, and partly relaxed in r²SCAN with the channel's inner planes held. The barriers use this stack's line-up, HSE06 edges for the channel, and dielectric-dependent PBE0 edges for the vibrating glass. The channel is two mirrored halves, whose backs are capped with hydrogen and face each other across a gap.", "check_against_measurements": {"summary": "Barriers for holes were compared with 18 photoemission values from three groups, mostly of simple oxides on GaN. A change of insulator within one group's values was 0.63 eV off, against 1.03 eV for predicting no change, but among the metal oxides alone it was hardly better than predicting no change. Barriers for electrons failed the same check (1.6 eV off, no better than no change), and oxynitrides, the interface's own dipole and the other properties are unchecked.", "properties": {"barrier for holes": {"bar": "missed, with an error in a change of 0.63 eV, where 0.5 was allowed and predicting no change gives 1.03", "least_change_taken_as_resolved": "0.65 eV"}}, "failed": {"barrier for electrons": "an error in a change of 1.63 eV, against a bar of 0.50 and 1.60 for predicting no change"}}, "known_limit": "Against 12 measured cases on GaN and SiC, ten of this method's conduction edges were within about 0.8 eV, as often high as low. MgO's was about 3 eV too low, and that of an oxide of Al and Ti 1.5 eV too high. So a change in the barrier for electrons between insulators was no better than predicting none.", "caveats": ["By our own rule, a cell is partly crystallised if its cations' strongest Bragg peak is over half a perfect crystal's. Glassy ones have 0.15 to 0.4 of it, and some lie between.", "The hybrid's gaps of these glasses can miss those of real films by about 2 eV either way. Silica's is 9.9 eV against a measured 8.9 (Afanas'ev and Stesmans, 2000), and MgO's barriers on GaN are 2.3 eV for holes and 0.1 for electrons, against a measured 1.2 and 2.8 (Supardan and colleagues, 2019)."], "against_photoemission": "This very pair wasn't compared. In the check's La₂O₃ on GaN, the barrier for holes is 0.97 eV below one group's measured value. This design may miss by another amount.", "quench_ps": 13.8, "partly_crystallised": false, "strongest_bragg_peak_of_the_cations": 0.277, "barriers_ev": {"electrons": 1.98, "holes": 0.534}, "r2scan_gap_at_one_k_point_ev": 2.409, "largest_force_left_ev_angstrom": 0.061, "structure_from_learned_potential": {"lattice_angstrom": [[9.567, 5.524, 0.0], [-9.567, 5.524, 0.0], [0.0, 0.0, 46.401]], "sites_fractional": [["Ga", 0.005, 0.5003, 0.6033], ["Ga", 0.1597, 0.8235, 0.6059], ["Ga", 0.0012, 0.0007, 0.6057], ["Ga", 0.1658, 0.3307, 0.6055], ["Ga", 0.338, 0.6678, 0.606], ["Ga", 0.3291, 0.1606, 0.6053], ["Ga", 0.5006, 0.5012, 0.5952], ["Ga", 0.6709, 0.8399, 0.6034], ["Ga", 0.4969, 0.0012, 0.607], ["Ga", 0.6754, 0.3478, 0.6045], ["Ga", 0.8335, 0.6722, 0.6003], ["Ga", 0.8356, 0.1679, 0.6065], ["N", 0.1725, 0.6659, 0.5907], ["N", 0.329, 0.9942, 0.5919], ["N", 0.1672, 0.1666, 0.591], ["N", 0.3314, 0.4983, 0.5908], ["N", 0.5012, 0.837, 0.5916], ["N", 0.4997, 0.3319, 0.5911], ["N", 0.6646, 0.6698, 0.5887], ["N", 0.8377, 0.0049, 0.5904], ["N", 0.667, 0.1716, 0.5933], ["N", 0.8406, 0.5071, 0.5892], ["N", 0.0029, 0.8378, 0.59], ["N", 0.0015, 0.3322, 0.5909], ["Ga", 0.1676, 0.6672, 0.5488], ["Ga", 0.3327, 0.9984, 0.5495], ["Ga", 0.1663, 0.1663, 0.5491], ["Ga", 0.3301, 0.4998, 0.5479], ["Ga", 0.4997, 0.8341, 0.5493], ["Ga", 0.4997, 0.3303, 0.5478], ["Ga", 0.6681, 0.6692, 0.5466], ["Ga", 0.835, 0.0016, 0.5487], ["Ga", 0.6669, 0.1664, 0.5499], ["Ga", 0.8346, 0.5003, 0.5478], ["Ga", 0.0022, 0.8357, 0.5483], ["Ga", 0.9997, 0.3325, 0.5489], ["N", 0.0, 0.5, 0.5349], ["N", 0.1667, 0.8333, 0.5349], ["N", 0.0, 0.0, 0.5349], ["N", 0.1667, 0.3333, 0.5349], ["N", 0.3333, 0.6667, 0.5349], ["N", 0.3333, 0.1667, 0.5349], ["N", 0.5, 0.5, 0.5349], ["N", 0.6667, 0.8333, 0.5349], ["N", 0.5, 0.0, 0.5349], ["N", 0.6667, 0.3333, 0.5349], ["N", 0.8333, 0.6667, 0.5349], ["N", 0.8333, 0.1667, 0.5349], ["Ga", 0.0, 0.5, 0.4927], ["Ga", 0.1667, 0.8333, 0.4927], ["Ga", 0.0, 0.0, 0.4927], ["Ga", 0.1667, 0.3333, 0.4927], ["Ga", 0.3333, 0.6667, 0.4927], ["Ga", 0.3333, 0.1667, 0.4927], ["Ga", 0.5, 0.5, 0.4927], ["Ga", 0.6667, 0.8333, 0.4927], ["Ga", 0.5, 0.0, 0.4927], ["Ga", 0.6667, 0.3333, 0.4927], ["Ga", 0.8333, 0.6667, 0.4927], ["Ga", 0.8333, 0.1667, 0.4927], ["N", 0.1667, 0.6667, 0.4789], ["N", 0.3333, 1.0, 0.4789], ["N", 0.1667, 0.1667, 0.4789], ["N", 0.3333, 0.5, 0.4789], ["N", 0.5, 0.8333, 0.4789], ["N", 0.5, 0.3333, 0.4789], ["N", 0.6667, 0.6667, 0.4789], ["N", 0.8333, 1.0, 0.4789], ["N", 0.6667, 0.1667, 0.4789], ["N", 0.8333, 0.5, 0.4789], ["N", 0.0, 0.8333, 0.4789], ["N", 1.0, 0.3333, 0.4789], ["Ga", 0.1667, 0.6667, 0.4368], ["Ga", 0.3333, 1.0, 0.4368], ["Ga", 0.1667, 0.1667, 0.4368], ["Ga", 0.3333, 0.5, 0.4368], ["Ga", 0.5, 0.8333, 0.4368], ["Ga", 0.5, 0.3333, 0.4368], ["Ga", 0.6667, 0.6667, 0.4368], ["Ga", 0.8333, 1.0, 0.4368], ["Ga", 0.6667, 0.1667, 0.4368], ["Ga", 0.8333, 0.5, 0.4368], ["Ga", 0.0, 0.8333, 0.4368], ["Ga", 1.0, 0.3333, 0.4368], ["N", 0.0, 0.5, 0.423], ["N", 0.1667, 0.8333, 0.423], ["N", 0.0, 0.0, 0.423], ["N", 0.1667, 0.3333, 0.423], ["N", 0.3333, 0.6667, 0.423], ["N", 0.3333, 0.1667, 0.423], ["N", 0.5, 0.5, 0.423], ["N", 0.6667, 0.8333, 0.423], ["N", 0.5, 0.0, 0.423], ["N", 0.6667, 0.3333, 0.423], ["N", 0.8333, 0.6667, 0.423], ["N", 0.8333, 0.1667, 0.423], ["Ga", 0.0, 0.5, 0.3808], ["Ga", 0.1667, 0.8333, 0.3808], ["Ga", 0.0, 0.0, 0.3808], ["Ga", 0.1667, 0.3333, 0.3808], ["Ga", 0.3333, 0.6667, 0.3808], ["Ga", 0.3333, 0.1667, 0.3808], ["Ga", 0.5, 0.5, 0.3808], ["Ga", 0.6667, 0.8333, 0.3808], ["Ga", 0.5, 0.0, 0.3808], ["Ga", 0.6667, 0.3333, 0.3808], ["Ga", 0.8333, 0.6667, 0.3808], ["Ga", 0.8333, 0.1667, 0.3808], ["N", 0.1667, 0.6667, 0.367], ["N", 0.3333, 1.0, 0.367], ["N", 0.1667, 0.1667, 0.367], ["N", 0.3333, 0.5, 0.367], ["N", 0.5, 0.8333, 0.367], ["N", 0.5, 0.3333, 0.367], ["N", 0.6667, 0.6667, 0.367], ["N", 0.8333, 1.0, 0.367], ["N", 0.6667, 0.1667, 0.367], ["N", 0.8333, 0.5, 0.367], ["N", 0.0, 0.8333, 0.367], ["N", 1.0, 0.3333, 0.367], ["H", 0.3333, 1.0, 0.345], ["H", 0.1667, 0.1667, 0.345], ["H", 0.3333, 0.5, 0.345], ["H", 0.5, 0.8333, 0.345], ["H", 0.6667, 0.6667, 0.345], ["H", 0.6667, 0.1667, 0.345], ["H", 0.8333, 0.5, 0.345], ["H", 0.0, 0.8333, 0.345], ["H", 1.0, 0.3333, 0.345], ["Ga", 0.9978, 0.4981, 0.9972], ["Ga", 0.1659, 0.8276, 0.0031], ["Ga", 0.0041, 0.9965, 0.0112], ["Ga", 0.1571, 0.3168, 0.9992], ["Ga", 0.3277, 0.6567, 0.9987], ["Ga", 0.3346, 0.1618, 0.9996], ["Ga", 0.5017, 0.4967, 0.0011], ["Ga", 0.661, 0.8276, 0.9996], ["Ga", 0.4944, 0.9936, 1.0], ["Ga", 0.6647, 0.3302, 0.0005], ["Ga", 0.8331, 0.675, 0.9985], ["Ga", 0.8315, 0.1665, 0.9996], ["N", 0.1649, 0.6585, 0.0138], ["N", 0.3322, 0.9967, 0.0149], ["N", 0.1713, 0.1633, 0.0158], ["N", 0.3274, 0.4885, 0.0127], ["N", 0.4947, 0.8265, 0.0132], ["N", 0.4981, 0.3293, 0.0141], ["N", 0.6659, 0.6664, 0.0145], ["N", 0.8333, 0.997, 0.0127], ["N", 0.6641, 0.1612, 0.0141], ["N", 0.8325, 0.5033, 0.0117], ["N", 1.0, 0.8282, 0.0166], ["N", 0.9967, 0.3315, 0.0131], ["Ga", 0.1666, 0.6642, 0.0558], ["Ga", 0.3339, 0.0003, 0.0564], ["Ga", 0.1706, 0.1697, 0.0577], ["Ga", 0.3327, 0.4988, 0.0553], ["Ga", 0.4985, 0.8322, 0.0556], ["Ga", 0.5001, 0.3329, 0.056], ["Ga", 0.6671, 0.6667, 0.0561], ["Ga", 0.8303, 0.9998, 0.0567], ["Ga", 0.6659, 0.166, 0.0559], ["Ga", 0.8339, 0.5008, 0.0548], ["Ga", 0.9997, 0.8297, 0.0582], ["Ga", 0.9998, 0.334, 0.0553], ["N", 0.0, 0.5, 0.0698], ["N", 0.1667, 0.8333, 0.0698], ["N", 0.0, 0.0, 0.0698], ["N", 0.1667, 0.3333, 0.0698], ["N", 0.3333, 0.6667, 0.0698], ["N", 0.3333, 0.1667, 0.0698], ["N", 0.5, 0.5, 0.0698], ["N", 0.6667, 0.8333, 0.0698], ["N", 0.5, 0.0, 0.0698], ["N", 0.6667, 0.3333, 0.0698], ["N", 0.8333, 0.6667, 0.0698], ["N", 0.8333, 0.1667, 0.0698], ["Ga", 0.0, 0.5, 0.1119], ["Ga", 0.1667, 0.8333, 0.1119], ["Ga", 0.0, 0.0, 0.1119], ["Ga", 0.1667, 0.3333, 0.1119], ["Ga", 0.3333, 0.6667, 0.1119], ["Ga", 0.3333, 0.1667, 0.1119], ["Ga", 0.5, 0.5, 0.1119], ["Ga", 0.6667, 0.8333, 0.1119], ["Ga", 0.5, 0.0, 0.1119], ["Ga", 0.6667, 0.3333, 0.1119], ["Ga", 0.8333, 0.6667, 0.1119], ["Ga", 0.8333, 0.1667, 0.1119], ["N", 0.1667, 0.6667, 0.1257], ["N", 0.3333, 1.0, 0.1257], ["N", 0.1667, 0.1667, 0.1257], ["N", 0.3333, 0.5, 0.1257], ["N", 0.5, 0.8333, 0.1257], ["N", 0.5, 0.3333, 0.1257], ["N", 0.6667, 0.6667, 0.1257], ["N", 0.8333, 1.0, 0.1257], ["N", 0.6667, 0.1667, 0.1257], ["N", 0.8333, 0.5, 0.1257], ["N", 0.0, 0.8333, 0.1257], ["N", 1.0, 0.3333, 0.1257], ["Ga", 0.1667, 0.6667, 0.1679], ["Ga", 0.3333, 1.0, 0.1679], ["Ga", 0.1667, 0.1667, 0.1679], ["Ga", 0.3333, 0.5, 0.1679], ["Ga", 0.5, 0.8333, 0.1679], ["Ga", 0.5, 0.3333, 0.1679], ["Ga", 0.6667, 0.6667, 0.1679], ["Ga", 0.8333, 1.0, 0.1679], ["Ga", 0.6667, 0.1667, 0.1679], ["Ga", 0.8333, 0.5, 0.1679], ["Ga", 0.0, 0.8333, 0.1679], ["Ga", 1.0, 0.3333, 0.1679], ["N", 0.0, 0.5, 0.1817], ["N", 0.1667, 0.8333, 0.1817], ["N", 0.0, 0.0, 0.1817], ["N", 0.1667, 0.3333, 0.1817], ["N", 0.3333, 0.6667, 0.1817], ["N", 0.3333, 0.1667, 0.1817], ["N", 0.5, 0.5, 0.1817], ["N", 0.6667, 0.8333, 0.1817], ["N", 0.5, 0.0, 0.1817], ["N", 0.6667, 0.3333, 0.1817], ["N", 0.8333, 0.6667, 0.1817], ["N", 0.8333, 0.1667, 0.1817], ["Ga", 0.0, 0.5, 0.2239], ["Ga", 0.1667, 0.8333, 0.2239], ["Ga", 0.0, 0.0, 0.2239], ["Ga", 0.1667, 0.3333, 0.2239], ["Ga", 0.3333, 0.6667, 0.2239], ["Ga", 0.3333, 0.1667, 0.2239], ["Ga", 0.5, 0.5, 0.2239], ["Ga", 0.6667, 0.8333, 0.2239], ["Ga", 0.5, 0.0, 0.2239], ["Ga", 0.6667, 0.3333, 0.2239], ["Ga", 0.8333, 0.6667, 0.2239], ["Ga", 0.8333, 0.1667, 0.2239], ["N", 0.1667, 0.6667, 0.2377], ["N", 0.3333, 1.0, 0.2377], ["N", 0.1667, 0.1667, 0.2377], ["N", 0.3333, 0.5, 0.2377], ["N", 0.5, 0.8333, 0.2377], ["N", 0.5, 0.3333, 0.2377], ["N", 0.6667, 0.6667, 0.2377], ["N", 0.8333, 1.0, 0.2377], ["N", 0.6667, 0.1667, 0.2377], ["N", 0.8333, 0.5, 0.2377], ["N", 0.0, 0.8333, 0.2377], ["N", 1.0, 0.3333, 0.2377], ["H", 0.3333, 1.0, 0.2597], ["H", 0.1667, 0.1667, 0.2597], ["H", 0.3333, 0.5, 0.2597], ["H", 0.5, 0.8333, 0.2597], ["H", 0.6667, 0.6667, 0.2597], ["H", 0.6667, 0.1667, 0.2597], ["H", 0.8333, 0.5, 0.2597], ["H", 0.0, 0.8333, 0.2597], ["H", 1.0, 0.3333, 0.2597], ["La", 0.3822, 0.3517, 0.6716], ["Hf", 0.0332, 0.7776, 0.8219], ["O", 0.3254, 0.482, 0.7068], ["O", 0.3302, 0.1519, 0.9601], ["O", 0.9108, 0.8351, 0.848], ["O", 0.3292, 0.1577, 0.6445], ["La", 0.0556, 0.3769, 0.8474], ["O", 0.8353, 0.6128, 0.8148], ["O", 0.2704, 0.34, 0.8497], ["O", 0.3824, 0.6457, 0.8431], ["Hf", 0.7226, 0.7532, 0.8731], ["O", 0.7018, 0.4063, 0.6428], ["O", 0.5668, 0.853, 0.7253], ["La", 0.3942, 0.5197, 0.8024], ["O", 0.6545, 0.0437, 0.9019], ["O", 0.7621, 0.2205, 0.8541], ["O", 0.8656, 0.9931, 0.6948], ["O", 0.6499, 0.297, 0.7575], ["O", 0.8372, 0.4507, 0.6933], ["La", 0.8589, 0.3415, 0.7327], ["La", 0.237, 0.9553, 0.6771], ["O", 0.291, 0.3145, 0.7613], ["La", 0.2857, 0.7717, 0.8641], ["La", 0.5523, 0.6391, 0.7346], ["Hf", 0.7758, 0.0025, 0.7345], ["O", 0.5938, 0.5345, 0.7737], ["O", 0.8753, 0.3802, 0.7956], ["Hf", 0.1579, 0.318, 0.7319], ["O", 0.963, 0.1744, 0.7464], ["O", 0.8692, 0.7512, 0.9617], ["O", 0.4236, 0.0589, 0.783], ["O", 0.8492, 0.9348, 0.897], ["O", 0.1175, 0.7786, 0.6446], ["La", 0.9115, 0.9937, 0.9443], ["O", 0.6934, 0.8527, 0.6421], ["O", 0.1699, 0.3235, 0.6456], ["O", 0.4787, 0.9958, 0.9602], ["O", 0.3317, 0.6274, 0.9588], ["Hf", 0.8081, 0.0756, 0.8729], ["O", 0.6024, 0.3328, 0.8146], ["O", 0.6468, 0.3042, 0.9615], ["O", 0.3056, 0.7852, 0.6985], ["O", 0.4428, 0.0904, 0.9123], ["Hf", 0.5698, 0.1479, 0.8776], ["Hf", 0.8982, 0.5845, 0.6614], ["O", 0.1974, 0.8009, 0.9078], ["Hf", 0.6502, 0.1467, 0.9394], ["O", 0.1464, 0.7443, 0.786], ["Hf", 0.2716, 0.9655, 0.9365], ["La", 0.4054, 0.1922, 0.7443], ["O", 0.0671, 0.6279, 0.8425], ["O", 0.8062, 0.1408, 0.9596], ["O", 0.3559, 0.65, 0.645], ["La", 0.8385, 0.9323, 0.8048], ["La", 0.7302, 0.4668, 0.8566], ["O", 0.1091, 0.4804, 0.7453], ["La", 0.3704, 0.8435, 0.7508], ["Hf", 0.5028, 0.6528, 0.9401], ["O", 0.6429, 0.6896, 0.6886], ["La", 0.1805, 0.553, 0.6793], ["O", 0.7917, 0.6337, 0.8937], ["Hf", 0.8237, 0.8232, 0.6696], ["Hf", 0.0028, 0.1703, 0.67], ["O", 0.8482, 0.1733, 0.6463], ["La", 0.1239, 0.4073, 0.9303], ["La", 0.6597, 0.1523, 0.802], ["O", 0.9971, 0.0004, 0.646], ["O", 0.0022, 0.5001, 0.9573], ["O", 0.5816, 0.5689, 0.8528], ["O", 0.0021, 0.4998, 0.643], ["O", 0.0245, 0.324, 0.6967], ["O", 0.952, 0.7572, 0.6902], ["O", 0.4897, 0.0012, 0.6474], ["O", 0.656, 0.8254, 0.9595], ["O", 0.6975, 0.3082, 0.907], ["La", 0.0003, 0.8108, 0.7448], ["O", 0.0276, 0.9102, 0.7918], ["O", 0.4916, 0.2733, 0.8685], ["La", 0.9666, 0.6638, 0.9304], ["O", 0.4709, 0.2309, 0.6968], ["O", 0.7111, 0.012, 0.7762], ["O", 0.0997, 0.2398, 0.9629], ["O", 0.4065, 0.6716, 0.769], ["La", 0.3649, 0.1489, 0.8239], ["La", 0.6566, 0.217, 0.6712], ["O", 0.9028, 0.5696, 0.7564], ["O", 0.4736, 0.0285, 0.8431], ["O", 0.8027, 0.8421, 0.7503], ["O", 0.2351, 0.9599, 0.7298], ["O", 0.5483, 0.7048, 0.8983], ["O", 0.6993, 0.8984, 0.8483], ["O", 0.8172, 0.6841, 0.6393], ["O", 0.957, 0.1214, 0.84], ["O", 0.9867, 0.2134, 0.8957], ["O", 0.1771, 0.1964, 0.6993], ["Hf", 0.3862, 0.516, 0.873], ["O", 0.16, 0.4581, 0.8049], ["La", 0.0854, 0.0458, 0.8739], ["La", 0.5239, 0.8362, 0.6745], ["La", 0.4929, 0.3302, 0.9281], ["O", 0.1903, 0.9386, 0.8459], ["O", 0.2034, 0.523, 0.885], ["O", 0.153, 0.8192, 0.9644], ["O", 0.7093, 0.1249, 0.7118], ["Hf", 0.0633, 0.5366, 0.7827], ["Hf", 0.7283, 0.4725, 0.7826], ["O", 0.1115, 0.9935, 0.9209], ["O", 0.5378, 0.5167, 0.9616], ["O", 0.3694, 0.4507, 0.9157]]}, "structure_after_r2scan": {"lattice_angstrom": [[9.567, 5.524, 0.0], [-9.567, 5.524, 0.0], [0.0, 0.0, 46.401]], "sites_fractional": [["Ga", 0.0049, 0.5016, 0.6037], ["Ga", 0.16, 0.8253, 0.6062], ["Ga", 0.0007, 0.002, 0.606], ["Ga", 0.165, 0.3314, 0.6056], ["Ga", 0.3376, 0.6689, 0.6062], ["Ga", 0.3288, 0.162, 0.6055], ["Ga", 0.5009, 0.5026, 0.5958], ["Ga", 0.6704, 0.8411, 0.6036], ["Ga", 0.4966, 0.0024, 0.6069], ["Ga", 0.675, 0.349, 0.6044], ["Ga", 0.8333, 0.6735, 0.6005], ["Ga", 0.8348, 0.1688, 0.6065], ["N", 0.1722, 0.6671, 0.5907], ["N", 0.3287, 0.9957, 0.5917], ["N", 0.1667, 0.1676, 0.591], ["N", 0.3314, 0.4992, 0.5908], ["N", 0.501, 0.838, 0.5915], ["N", 0.4996, 0.3332, 0.5908], ["N", 0.6647, 0.6712, 0.5887], ["N", 0.8374, 0.0059, 0.5904], ["N", 0.6669, 0.1729, 0.593], ["N", 0.8409, 0.5088, 0.5892], ["N", 0.0026, 0.839, 0.5901], ["N", 0.0011, 0.3335, 0.5909], ["Ga", 0.1676, 0.6674, 0.5491], ["Ga", 0.3325, 0.9985, 0.5497], ["Ga", 0.1661, 0.1664, 0.5493], ["Ga", 0.33, 0.4998, 0.5482], ["Ga", 0.4997, 0.8343, 0.5495], ["Ga", 0.4996, 0.3306, 0.5481], ["Ga", 0.668, 0.6693, 0.5469], ["Ga", 0.8351, 0.0018, 0.549], ["Ga", 0.6668, 0.1666, 0.5501], ["Ga", 0.8349, 0.5007, 0.548], ["Ga", 0.0022, 0.8359, 0.5486], ["Ga", 0.9997, 0.3327, 0.5492], ["N", 0.0, 0.5, 0.5349], ["N", 0.1667, 0.8333, 0.5349], ["N", 0.0, 0.0, 0.5349], ["N", 0.1667, 0.3333, 0.5349], ["N", 0.3333, 0.6667, 0.5349], ["N", 0.3333, 0.1667, 0.5349], ["N", 0.5, 0.5, 0.5349], ["N", 0.6667, 0.8333, 0.5349], ["N", 0.5, 0.0, 0.5349], ["N", 0.6667, 0.3333, 0.5349], ["N", 0.8333, 0.6667, 0.5349], ["N", 0.8333, 0.1667, 0.5349], ["Ga", 0.0, 0.5, 0.4927], ["Ga", 0.1667, 0.8333, 0.4927], ["Ga", 0.0, 0.0, 0.4927], ["Ga", 0.1667, 0.3333, 0.4927], ["Ga", 0.3333, 0.6667, 0.4927], ["Ga", 0.3333, 0.1667, 0.4927], ["Ga", 0.5, 0.5, 0.4927], ["Ga", 0.6667, 0.8333, 0.4927], ["Ga", 0.5, 0.0, 0.4927], ["Ga", 0.6667, 0.3333, 0.4927], ["Ga", 0.8333, 0.6667, 0.4927], ["Ga", 0.8333, 0.1667, 0.4927], ["N", 0.1667, 0.6667, 0.4789], ["N", 0.3333, 1.0, 0.4789], ["N", 0.1667, 0.1667, 0.4789], ["N", 0.3333, 0.5, 0.4789], ["N", 0.5, 0.8333, 0.4789], ["N", 0.5, 0.3333, 0.4789], ["N", 0.6667, 0.6667, 0.4789], ["N", 0.8333, 1.0, 0.4789], ["N", 0.6667, 0.1667, 0.4789], ["N", 0.8333, 0.5, 0.4789], ["N", 0.0, 0.8333, 0.4789], ["N", 1.0, 0.3333, 0.4789], ["Ga", 0.1667, 0.6667, 0.4368], ["Ga", 0.3333, 1.0, 0.4368], ["Ga", 0.1667, 0.1667, 0.4368], ["Ga", 0.3333, 0.5, 0.4368], ["Ga", 0.5, 0.8333, 0.4368], ["Ga", 0.5, 0.3333, 0.4368], ["Ga", 0.6667, 0.6667, 0.4368], ["Ga", 0.8333, 1.0, 0.4368], ["Ga", 0.6667, 0.1667, 0.4368], ["Ga", 0.8333, 0.5, 0.4368], ["Ga", 0.0, 0.8333, 0.4368], ["Ga", 1.0, 0.3333, 0.4368], ["N", 0.0, 0.5, 0.423], ["N", 0.1667, 0.8333, 0.423], ["N", 0.0, 0.0, 0.423], ["N", 0.1667, 0.3333, 0.423], ["N", 0.3333, 0.6667, 0.423], ["N", 0.3333, 0.1667, 0.423], ["N", 0.5, 0.5, 0.423], ["N", 0.6667, 0.8333, 0.423], ["N", 0.5, 0.0, 0.423], ["N", 0.6667, 0.3333, 0.423], ["N", 0.8333, 0.6667, 0.423], ["N", 0.8333, 0.1667, 0.423], ["Ga", 0.0, 0.5, 0.3808], ["Ga", 0.1667, 0.8333, 0.3808], ["Ga", 0.0, 0.0, 0.3808], ["Ga", 0.1667, 0.3333, 0.3808], ["Ga", 0.3333, 0.6667, 0.3808], ["Ga", 0.3333, 0.1667, 0.3808], ["Ga", 0.5, 0.5, 0.3808], ["Ga", 0.6667, 0.8333, 0.3808], ["Ga", 0.5, 0.0, 0.3808], ["Ga", 0.6667, 0.3333, 0.3808], ["Ga", 0.8333, 0.6667, 0.3808], ["Ga", 0.8333, 0.1667, 0.3808], ["N", 0.1667, 0.6667, 0.367], ["N", 0.3333, 1.0, 0.367], ["N", 0.1667, 0.1667, 0.367], ["N", 0.3333, 0.5, 0.367], ["N", 0.5, 0.8333, 0.367], ["N", 0.5, 0.3333, 0.367], ["N", 0.6667, 0.6667, 0.367], ["N", 0.8333, 1.0, 0.367], ["N", 0.6667, 0.1667, 0.367], ["N", 0.8333, 0.5, 0.367], ["N", 0.0, 0.8333, 0.367], ["N", 1.0, 0.3333, 0.367], ["H", 0.3333, 1.0, 0.345], ["H", 0.1667, 0.1667, 0.345], ["H", 0.3333, 0.5, 0.345], ["H", 0.5, 0.8333, 0.345], ["H", 0.6667, 0.6667, 0.345], ["H", 0.6667, 0.1667, 0.345], ["H", 0.8333, 0.5, 0.345], ["H", 0.0, 0.8333, 0.345], ["H", 1.0, 0.3333, 0.345], ["Ga", 0.9982, 0.4998, 0.9969], ["Ga", 0.1667, 0.8295, 0.0028], ["Ga", 0.0044, 0.9974, 0.0106], ["Ga", 0.1575, 0.3186, 0.999], ["Ga", 0.3285, 0.6587, 0.9985], ["Ga", 0.3351, 0.1637, 0.9993], ["Ga", 0.5022, 0.4985, 0.0009], ["Ga", 0.6614, 0.8288, 0.9992], ["Ga", 0.4948, 0.9953, 0.9998], ["Ga", 0.6649, 0.3318, 0.0005], ["Ga", 0.8335, 0.6766, 0.9983], ["Ga", 0.8321, 0.1682, 0.9995], ["N", 0.1655, 0.6604, 0.0137], ["N", 0.3328, 0.9985, 0.0149], ["N", 0.1713, 0.1644, 0.0157], ["N", 0.328, 0.4903, 0.0126], ["N", 0.4955, 0.828, 0.0132], ["N", 0.4984, 0.3312, 0.0142], ["N", 0.6664, 0.668, 0.0145], ["N", 0.8335, 0.9982, 0.0128], ["N", 0.6646, 0.1627, 0.0142], ["N", 0.8331, 0.5048, 0.0118], ["N", 0.0008, 0.8296, 0.0166], ["N", 0.9972, 0.3332, 0.0132], ["Ga", 0.1666, 0.6645, 0.0555], ["Ga", 0.3339, 0.0006, 0.0561], ["Ga", 0.1706, 0.1698, 0.0573], ["Ga", 0.3326, 0.499, 0.055], ["Ga", 0.4985, 0.8324, 0.0553], ["Ga", 0.4999, 0.3332, 0.0559], ["Ga", 0.6671, 0.6669, 0.0559], ["Ga", 0.8302, 0.9999, 0.0564], ["Ga", 0.6658, 0.1661, 0.0557], ["Ga", 0.834, 0.5011, 0.0546], ["Ga", 0.9998, 0.83, 0.0579], ["Ga", 0.9998, 0.3344, 0.0552], ["N", 0.0, 0.5, 0.0698], ["N", 0.1667, 0.8333, 0.0698], ["N", 0.0, 0.0, 0.0698], ["N", 0.1667, 0.3333, 0.0698], ["N", 0.3333, 0.6667, 0.0698], ["N", 0.3333, 0.1667, 0.0698], ["N", 0.5, 0.5, 0.0698], ["N", 0.6667, 0.8333, 0.0698], ["N", 0.5, 0.0, 0.0698], ["N", 0.6667, 0.3333, 0.0698], ["N", 0.8333, 0.6667, 0.0698], ["N", 0.8333, 0.1667, 0.0698], ["Ga", 0.0, 0.5, 0.1119], ["Ga", 0.1667, 0.8333, 0.1119], ["Ga", 0.0, 0.0, 0.1119], ["Ga", 0.1667, 0.3333, 0.1119], ["Ga", 0.3333, 0.6667, 0.1119], ["Ga", 0.3333, 0.1667, 0.1119], ["Ga", 0.5, 0.5, 0.1119], ["Ga", 0.6667, 0.8333, 0.1119], ["Ga", 0.5, 0.0, 0.1119], ["Ga", 0.6667, 0.3333, 0.1119], ["Ga", 0.8333, 0.6667, 0.1119], ["Ga", 0.8333, 0.1667, 0.1119], ["N", 0.1667, 0.6667, 0.1257], ["N", 0.3333, 1.0, 0.1257], ["N", 0.1667, 0.1667, 0.1257], ["N", 0.3333, 0.5, 0.1257], ["N", 0.5, 0.8333, 0.1257], ["N", 0.5, 0.3333, 0.1257], ["N", 0.6667, 0.6667, 0.1257], ["N", 0.8333, 1.0, 0.1257], ["N", 0.6667, 0.1667, 0.1257], ["N", 0.8333, 0.5, 0.1257], ["N", 0.0, 0.8333, 0.1257], ["N", 1.0, 0.3333, 0.1257], ["Ga", 0.1667, 0.6667, 0.1679], ["Ga", 0.3333, 1.0, 0.1679], ["Ga", 0.1667, 0.1667, 0.1679], ["Ga", 0.3333, 0.5, 0.1679], ["Ga", 0.5, 0.8333, 0.1679], ["Ga", 0.5, 0.3333, 0.1679], ["Ga", 0.6667, 0.6667, 0.1679], ["Ga", 0.8333, 1.0, 0.1679], ["Ga", 0.6667, 0.1667, 0.1679], ["Ga", 0.8333, 0.5, 0.1679], ["Ga", 0.0, 0.8333, 0.1679], ["Ga", 1.0, 0.3333, 0.1679], ["N", 0.0, 0.5, 0.1817], ["N", 0.1667, 0.8333, 0.1817], ["N", 0.0, 0.0, 0.1817], ["N", 0.1667, 0.3333, 0.1817], ["N", 0.3333, 0.6667, 0.1817], ["N", 0.3333, 0.1667, 0.1817], ["N", 0.5, 0.5, 0.1817], ["N", 0.6667, 0.8333, 0.1817], ["N", 0.5, 0.0, 0.1817], ["N", 0.6667, 0.3333, 0.1817], ["N", 0.8333, 0.6667, 0.1817], ["N", 0.8333, 0.1667, 0.1817], ["Ga", 0.0, 0.5, 0.2239], ["Ga", 0.1667, 0.8333, 0.2239], ["Ga", 0.0, 0.0, 0.2239], ["Ga", 0.1667, 0.3333, 0.2239], ["Ga", 0.3333, 0.6667, 0.2239], ["Ga", 0.3333, 0.1667, 0.2239], ["Ga", 0.5, 0.5, 0.2239], ["Ga", 0.6667, 0.8333, 0.2239], ["Ga", 0.5, 0.0, 0.2239], ["Ga", 0.6667, 0.3333, 0.2239], ["Ga", 0.8333, 0.6667, 0.2239], ["Ga", 0.8333, 0.1667, 0.2239], ["N", 0.1667, 0.6667, 0.2377], ["N", 0.3333, 1.0, 0.2377], ["N", 0.1667, 0.1667, 0.2377], ["N", 0.3333, 0.5, 0.2377], ["N", 0.5, 0.8333, 0.2377], ["N", 0.5, 0.3333, 0.2377], ["N", 0.6667, 0.6667, 0.2377], ["N", 0.8333, 1.0, 0.2377], ["N", 0.6667, 0.1667, 0.2377], ["N", 0.8333, 0.5, 0.2377], ["N", 0.0, 0.8333, 0.2377], ["N", 1.0, 0.3333, 0.2377], ["H", 0.3333, 1.0, 0.2597], ["H", 0.1667, 0.1667, 0.2597], ["H", 0.3333, 0.5, 0.2597], ["H", 0.5, 0.8333, 0.2597], ["H", 0.6667, 0.6667, 0.2597], ["H", 0.6667, 0.1667, 0.2597], ["H", 0.8333, 0.5, 0.2597], ["H", 0.0, 0.8333, 0.2597], ["H", 1.0, 0.3333, 0.2597], ["La", 0.3775, 0.3545, 0.6723], ["Hf", 0.0316, 0.783, 0.8215], ["O", 0.3235, 0.4853, 0.707], ["O", 0.3319, 0.1575, 0.96], ["O", 0.9086, 0.838, 0.8478], ["O", 0.3311, 0.1617, 0.6444], ["La", 0.0563, 0.3839, 0.8468], ["O", 0.8336, 0.6201, 0.8136], ["O", 0.2729, 0.346, 0.8491], ["O", 0.376, 0.6466, 0.8424], ["Hf", 0.7208, 0.7585, 0.873], ["O", 0.701, 0.4105, 0.6421], ["O", 0.5638, 0.858, 0.7253], ["La", 0.3867, 0.516, 0.8016], ["O", 0.6567, 0.0514, 0.9021], ["O", 0.7638, 0.2293, 0.8546], ["O", 0.863, 0.9959, 0.6948], ["O", 0.6482, 0.2981, 0.7578], ["O", 0.833, 0.4548, 0.6929], ["La", 0.8551, 0.3445, 0.7323], ["La", 0.2328, 0.959, 0.6781], ["O", 0.2835, 0.3177, 0.7618], ["La", 0.2839, 0.7766, 0.8635], ["La", 0.548, 0.6433, 0.7345], ["Hf", 0.7721, 0.0059, 0.7344], ["O", 0.5846, 0.5278, 0.7722], ["O", 0.8725, 0.3861, 0.7959], ["Hf", 0.1534, 0.3224, 0.732], ["O", 0.9577, 0.1805, 0.7458], ["O", 0.8706, 0.7546, 0.9619], ["O", 0.4211, 0.0648, 0.7836], ["O", 0.8489, 0.9402, 0.8967], ["O", 0.1179, 0.7828, 0.6446], ["La", 0.9103, 0.9984, 0.9434], ["O", 0.6918, 0.8559, 0.6421], ["O", 0.1669, 0.3247, 0.6455], ["O", 0.4791, 0.9985, 0.9604], ["O", 0.3316, 0.6307, 0.9589], ["Hf", 0.8087, 0.0823, 0.8728], ["O", 0.6011, 0.3404, 0.8148], ["O", 0.6469, 0.3076, 0.9618], ["O", 0.3027, 0.7906, 0.6985], ["O", 0.4447, 0.0956, 0.9127], ["Hf", 0.5723, 0.1556, 0.8779], ["Hf", 0.8965, 0.5881, 0.6613], ["O", 0.1958, 0.8068, 0.9075], ["Hf", 0.6498, 0.1503, 0.9395], ["O", 0.1435, 0.7484, 0.7857], ["Hf", 0.2715, 0.9714, 0.936], ["La", 0.4036, 0.2003, 0.7452], ["O", 0.0625, 0.6322, 0.8427], ["O", 0.8053, 0.1437, 0.9599], ["O", 0.3555, 0.6534, 0.6451], ["La", 0.8382, 0.9405, 0.8045], ["La", 0.7349, 0.476, 0.8561], ["O", 0.1066, 0.4855, 0.7446], ["La", 0.3684, 0.8497, 0.7515], ["Hf", 0.5007, 0.6546, 0.9396], ["O", 0.6404, 0.6914, 0.6882], ["La", 0.1793, 0.5581, 0.6798], ["O", 0.79, 0.6395, 0.8942], ["Hf", 0.8215, 0.8261, 0.6699], ["Hf", 0.9989, 0.1734, 0.6702], ["O", 0.8458, 0.1759, 0.646], ["La", 0.1235, 0.4086, 0.9297], ["La", 0.6575, 0.1571, 0.8024], ["O", 0.9959, 0.0036, 0.646], ["O", 0.0019, 0.503, 0.9572], ["O", 0.5821, 0.5762, 0.8525], ["O", 0.0014, 0.5037, 0.6431], ["O", 0.0224, 0.3291, 0.6962], ["O", 0.9519, 0.7625, 0.69], ["O", 0.4895, 0.0044, 0.6468], ["O", 0.6545, 0.8261, 0.9593], ["O", 0.6995, 0.315, 0.9076], ["La", 0.9977, 0.8152, 0.7449], ["O", 0.0255, 0.9162, 0.7918], ["O", 0.4955, 0.2822, 0.8695], ["La", 0.9684, 0.669, 0.9299], ["O", 0.4667, 0.2329, 0.6972], ["O", 0.7083, 0.0177, 0.7758], ["O", 0.0993, 0.2425, 0.9629], ["O", 0.4047, 0.676, 0.7693], ["La", 0.3654, 0.1579, 0.8248], ["La", 0.6499, 0.2203, 0.6711], ["O", 0.9001, 0.5729, 0.7559], ["O", 0.4741, 0.0357, 0.844], ["O", 0.7992, 0.846, 0.7501], ["O", 0.2335, 0.9665, 0.7303], ["O", 0.5459, 0.711, 0.8981], ["O", 0.6991, 0.9057, 0.8484], ["O", 0.8152, 0.6875, 0.6393], ["O", 0.9564, 0.1283, 0.8399], ["O", 0.9873, 0.2175, 0.8961], ["O", 0.1718, 0.1993, 0.6995], ["Hf", 0.3868, 0.5219, 0.8726], ["O", 0.1542, 0.4599, 0.8038], ["La", 0.0827, 0.0482, 0.8732], ["La", 0.5229, 0.8418, 0.6748], ["La", 0.4971, 0.3366, 0.9276], ["O", 0.1894, 0.9423, 0.8454], ["O", 0.2039, 0.5277, 0.8852], ["O", 0.1554, 0.8257, 0.9642], ["O", 0.7073, 0.1268, 0.7102], ["Hf", 0.0589, 0.5405, 0.782], ["Hf", 0.7254, 0.4761, 0.7823], ["O", 0.1116, 0.9998, 0.9207], ["O", 0.5379, 0.5205, 0.9616], ["O", 0.3711, 0.4557, 0.9155]]}, "definitions": "The barrier for holes is the channel's valence edge less the insulator's, and that for electrons is the insulator's conduction edge less the channel's. By our own rule, the glass's valence edge passes over one filled level for every 20 anions, which in oxides usually puts it 0.2 to 0.7 eV under the highest, and with nitrogen can put it further. Its conduction edge passes over up to as many empty levels that are spread over fewer than ten atoms.", "run_times": ["r²SCAN and HSE06 on the channel's crystal (4 atoms): 11 s on 16 vCPUs (Intel Xeon).", "melt, quench and vibrations of the glass with PET-MAD, 6 runs (100 atoms): 1,805 to 3,463 s each on 4 vCPUs (AMD EPYC).", "r²SCAN relaxation of the glass in the DFT code, 6 runs (100 atoms): 272 to 474 s each on 16 vCPUs (AMD EPYC, Intel Xeon).", "levels of the glass in the DFT code, once with HSE06 and twice with dielectric-dependent PBE0, 6 runs (100 atoms): 453 to 999 s each on 16 vCPUs (AMD EPYC, Intel Xeon).", "melt and quench of the insulator on the channel with PET-MAD, 10 runs (277 atoms): 908 to 1,810 s each on 16 vCPUs (AMD EPYC, Intel Xeon).", "r²SCAN relaxation of the stack in the DFT code, 10 runs (367 atoms): 410 to 1,238 s each on 16 vCPUs (AMD EPYC, Intel Xeon)."]}